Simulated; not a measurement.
{"formula": "Ba3Mn2RuO9", "space_group": "R3m", "property": "electronic permittivity and Born charges", "method": {"name": "HSE06 perturbation theory, with the ions held, on the structure from r²SCAN+U (U = 1.7 eV on Mn), in its magnetic order and averaged over that order's domains", "program": "dft", "known_error": "In our tests of HSE06 on 15 magnetic insulators, beside four in which it gave no value or didn't finish, the electronic permittivity was typically 6% from the measured one, and no crystal's mean error was much over 10%, except in two compounds of Eu, whose values were 20 and 51% too high, but no tested crystal had a moment on a 4d or 5d metal."}, "notes": ["The indices and the reflectance, at normal incidence, hold well below the gap and above the vibrations, and the polarisability is by Clausius and Mossotti's relation. A single permittivity is a mean over directions, and the single index and the reflectance follow from the mean electronic permittivity. The principal indices are listed lowest first, and the birefringence is their spread.", "Tensors have x along a and y in the plane of a and b, and a Born tensor is that of the atom at its site's listed position, with a row for each direction of the field. An element's sites are numbered in the structure's order.", "The structure's stability wasn't tested in HSE06.", "The remaining notes are on the crystal's structure and ground state.", "r²SCAN+U can choose the wrong magnetic order, or give one to a crystal that really has none."], "caution": "Some of these results are doubtful; see the notes after them.", "structure": {"cell": {"a": 5.711, "c": 21.327}, "sites": [["Ba", "3a", 0, 0, 0], ["Ba", "3a", 0, 0, 0.217], ["Ba", "3a", 0, 0, 0.4371], ["Mn", "3a", 0, 0, 0.7204], ["Mn", "3a", 0, 0, 0.8366], ["Ru", "3a", 0, 0, 0.6014], ["O", "9b", 0.1466, 0.8534, 0.7776], ["O", "9b", 0.1706, 0.8294, 0.5508], ["O", "9b", 0.1831, 0.8169, 0.3302]], "relaxed_in": "r²SCAN+U (U = 1.7 eV on Mn)", "starting_structure": "a calculated one from the Materials Project"}, "values": {"electronic_permittivity": 5.56, "refractive_index": 2.36, "principal_refractive_indices": [2.251, 2.251, 2.56], "birefringence": 0.309, "reflectance_below_the_gap": 0.164, "electronic_polarisability_Å3_per_formula_unit": 28.9, "electronic_permittivity_tensor": [[5.06, 0, 0], [0, 5.06, 0], [0, 0, 6.55]], "born_charges_e": [{"site": "Ba1", "mean": 2.97, "tensor": [[3.11, 0, 0], [0, 3.11, 0], [0, 0, 2.68]]}, {"site": "Ba2", "mean": 3.04, "tensor": [[3.26, 0, 0], [0, 3.26, 0], [0, 0, 2.62]]}, {"site": "Ba3", "mean": 2.82, "tensor": [[2.85, 0, 0], [0, 2.85, 0], [0, 0, 2.75]]}, {"site": "Mn1", "mean": 3.64, "tensor": [[2.21, 0, 0], [0, 2.21, 0], [0, 0, 6.5]]}, {"site": "Mn2", "mean": 5.36, "tensor": [[4.96, 0, 0], [0, 4.96, 0], [0, 0, 6.16]]}, {"site": "Ru", "mean": 5.15, "tensor": [[4.88, 0, 0], [0, 4.88, 0], [0, 0, 5.69]]}, {"site": "O1", "mean": -2.27, "tensor": [[-2.16, 0.43, 0.11], [0.43, -1.66, -0.07], [-0.22, 0.13, -3.0]]}, {"site": "O2", "mean": -3.25, "tensor": [[-4.34, 1.6, 1.96], [1.6, -2.49, -1.13], [1.95, -1.13, -2.92]]}, {"site": "O3", "mean": -2.14, "tensor": [[-1.94, 0.3, -0.32], [0.3, -1.59, 0.19], [-0.02, 0.01, -2.88]]}]}, "ground_state": {"method": "r²SCAN+U", "program": "dft", "energy_above_hull_meV_per_atom": 12, "magnetic_order": "antiferromagnetic", "kind_of_order_is_decided_in_this_method": false}, "notes_on_the_results": {"notes": ["Where the gap without exact exchange is narrow or closed, as it is here, HSE06's electronic permittivity can be far off.", "The remaining notes are on the crystal's structure and ground state.", "In a separate calculation of its elastic constants at 0 K, a strain lowered the structure's energy, so it came out mechanically unstable. These values are for it undistorted.", "The magnetic order is in doubt, since the runs that ranked the orders may have filled the orbitals differently.", "In its magnetic order, a distortion strains the crystal by up to 0.7% and shifts atoms by up to 0.03 Å, which is averaged out in the structure that is given.", "The crystal has moments on Ru, which has no U, and in our tests on such compounds the gap in r²SCAN+U was typically a third of HSE06's.", "The ground state leaves out spin–orbit coupling, which is strong on Ru, and can change or remove the moments, and with them the order and any gap."]}, "run_times": {"this_property": ["HSE06 single point (30 atoms, 24 k-points, spin-polarised): 11 min on 16 vCPUs (AMD EPYC).", "HSE06 DFPT permittivity and Born charges with their ground state (30 atoms, 24 k-points, further k-points of its own for the field's response, spin-polarised): 12 min on 32 vCPUs (AMD EPYC).", "Together these used 9.3 vCPU-hours."]}}